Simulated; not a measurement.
{"formula": "CaZnO2", "space_group": "Pnma", "property": "electronic permittivity and Born charges", "method": {"name": "HSE06 perturbation theory, with the ions held, on the structure from r²SCAN", "program": "dft", "known_error": "In our tests of HSE06 on 19 crystals without moments, the electronic permittivity was typically 2% from the measured one, and at worst 35% too low."}, "notes": ["The indices and the reflectance, at normal incidence, hold well below the gap and above the vibrations, and the polarisability is by Clausius and Mossotti's relation. A single permittivity is a mean over directions, and the single index and the reflectance follow from the mean electronic permittivity. The principal indices are listed lowest first, and the birefringence is their spread.", "Tensors have x along a and y in the plane of a and b, and a Born tensor is that of the atom at its site's listed position, with a row for each direction of the field. An element's sites are numbered in the structure's order.", "The structure's stability wasn't tested in HSE06.", "The remaining notes are on the crystal's structure and ground state.", "The gap in r²SCAN is typically 20 to 30% too narrow, by our tests."], "values": {"electronic_permittivity": 3.74, "refractive_index": 1.93, "principal_refractive_indices": [1.926, 1.932, 1.943], "birefringence": 0.016, "reflectance_below_the_gap": 0.101, "electronic_polarisability_Å3_per_formula_unit": 5.42, "electronic_permittivity_tensor": [[3.73, 0, 0], [0, 3.71, 0], [0, 0, 3.77]], "born_charges_e": [{"site": "Ca", "mean": 2.41, "tensor": [[2.39, 0, -0.03], [0, 2.47, 0], [-0.11, 0, 2.35]]}, {"site": "Zn", "mean": 2.09, "tensor": [[2.09, 0, 0.14], [0, 1.98, 0], [0.14, 0, 2.19]]}, {"site": "O1", "mean": -2.23, "tensor": [[-2.44, 0, -0.3], [0, -1.96, 0], [-0.13, 0, -2.28]]}, {"site": "O2", "mean": -2.27, "tensor": [[-2.04, 0, 0.01], [0, -2.5, 0], [0.01, 0, -2.26]]}]}, "structure": {"cell": {"a": 5.58, "b": 3.183, "c": 10.709}, "sites": [["Ca", "4c", 0.1255, 0.25, 0.1417], ["Zn", "4c", 0.3705, 0.25, 0.8887], ["O", "4c", 0.1081, 0.25, 0.7446], ["O", "4c", 0.2471, 0.25, 0.4803]], "relaxed_in": "r²SCAN", "starting_structure": "a calculated one from the Alexandria database"}, "ground_state": {"method": "r²SCAN", "program": "dft", "energy_above_hull_meV_per_atom": 34, "magnetic_order": "none"}, "run_times": {"this_property": ["HSE06 single point (16 atoms, 24 k-points): 14 s on 16 vCPUs (AMD EPYC).", "HSE06 DFPT permittivity and Born charges with their ground state (16 atoms, 24 k-points): 5.4 min on 16 vCPUs (AMD EPYC).", "Together these used 90 vCPU-minutes."]}}